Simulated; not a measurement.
{"formula": "BaMn2Sb2", "space_group": "I4/mmm", "property": "band gap and magnetic moments under pressure", "method": {"name": "r²SCAN+rVV10, from cells of slightly less and more volume with the shape and atoms relaxed, at 0 K", "program": "dft", "known_error": "In our tests of r²SCAN on nine mostly stiff crystals without moments, the gap's dE/d ln V was on average 1.0 eV from the measured one and its dE/dP 7 meV per GPa, though a soft crystal's error per GPa can be many times that, and those tests say nothing of a magnet's slopes."}, "notes": ["The slopes leave out spin–orbit coupling, which can change them.", "The remaining notes are on the crystal's structure and ground state.", "Without a U, the gap in r²SCAN+rVV10 of a compound with moments on an open d shell can be several times too narrow.", "r²SCAN+rVV10 can choose the wrong magnetic order, or give one to a crystal that really has none."], "caution": "Some of these results are doubtful; see the notes after them.", "structure": {"cell": {"a": 4.396, "c": 14.269}, "sites": [["Ba", "2a", 0, 0, 0], ["Mn", "4d", 0, 0.5, 0.25], ["Sb", "4e", 0, 0, 0.3643]], "relaxed_in": "r²SCAN+rVV10", "starting_structure": "a calculated one from the Materials Project"}, "values": {"gap_slope_with_pressure_meV_per_GPa": -62.0, "gap_slope_with_log_volume_eV": 2.61, "least_direct_gap_slope_with_log_volume_eV": null, "log_moment_slope_with_log_volume": 0.25, "hydrostatic_bulk_modulus_GPa": 42.1}, "ground_state": {"method": "r²SCAN+rVV10", "program": "dft", "energy_above_hull_meV_per_atom": 0, "band_gap_eV": 0.46, "band_gap_with_spin_orbit_eV": 0.4, "magnetic_order": "antiferromagnetic"}, "notes_on_the_results": {"notes": ["With 2% less and more volume (steps of 0.02 in ln V), and the shape and atoms relaxed, in the same magnetic order, the pressure changes by +0.87 and −0.81 GPa, which is a bulk modulus of 42.1 GPa. Each 1% of volume changes a by 0.29% and c by 0.41%.", "The r²SCAN+rVV10 gap changes by −53 meV when squeezed and by +52 meV when stretched, so dE/d ln V is 2.61 eV and dE/dP is −62.0 meV per GPa.", "The least direct gap changes by −65 meV when squeezed and by +47 meV when stretched. Those make no single slope. The squeezed side alone gives a dE/d ln V of 3.24 eV and the stretched side 2.34, and neither counts as a result.", "The integral of the spin density's size, which is 1.83 μB per atom, changes by −0.51% when squeezed and by +0.49% when stretched, so d ln m/d ln V is 0.25."]}, "run_times": {"this_property": ["r²SCAN+rVV10 relaxation in a fixed cell, 5 runs (5 atoms, 288 k-points, spin-polarised): from 9 s (1 step) to 14 s (3 steps) on 16 vCPUs (AMD EPYC), summing to 58 s.", "r²SCAN+rVV10 single point with band energies, 3 runs (5 atoms, 288 k-points, bands at 43 k-points, spin-polarised): 24 to 25 s each on 4 vCPUs (AMD EPYC), summing to 73 s.", "Together these used 20 vCPU-minutes."]}}